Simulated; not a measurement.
{"formula": "RaBi2O6", "space_group": "P-31m", "property": "spin–orbit splittings at the band edges", "method": {"name": "r²SCAN with spin–orbit coupling", "program": "dft", "known_error": "In our tests on 11 semiconductors with no atom heavier than tellurium, r²SCAN's split-off energies were typically 5% under the measured ones (in Carrier and Wei, arXiv:cond-mat/0403409), while its gaps are usually too narrow, and its spin splittings have had only one test against measurement (Sakano et al., arXiv:1205.3005)."}, "notes": ["The bands, and so the gap, were made self-consistent with spin–orbit coupling, with no atom moved.", "The crystal has an inversion, which with time reversal keeps every level twofold, so no band's spins are split.", "Coordinates of k are in the reciprocal axes of the conventional cell.", "The remaining notes are on the crystal's structure and ground state.", "Nearly all the compounds of Ra from which the hull is built are copies of like elements' compounds, so a missing competing phase is likelier than usual.", "The gap in r²SCAN is typically 20 to 30% too narrow, by our tests."], "values": {"r²SCAN_gap_without_the_coupling_eV": 1.78, "r²SCAN_gap_with_the_coupling_eV": 1.77, "valence_top_at": "near k = (0.12, 0.12, 0.1)", "conduction_bottom_at": "Γ", "valence_spin_splitting_meV": 0, "valence_spin_splitting_coefficient_α_eV_Å": 0, "conduction_spin_splitting_meV": 0, "conduction_spin_splitting_coefficient_α_eV_Å": 0}, "structure": {"cell": {"a": 5.624, "c": 5.964}, "sites": [["Ra", "1a", 0, 0, 0], ["Bi", "2d", "1/3", "2/3", 0.5], ["O", "6k", 0.3851, 0, 0.2999]], "relaxed_in": "r²SCAN", "starting_structure": "a guess, made by putting other elements into another crystal's structure, with its cell estimated from like compounds, by learned potentials and a fit to DFT's volumes"}, "ground_state": {"method": "r²SCAN", "program": "dft", "energy_above_hull_meV_per_atom": 0, "magnetic_order": "none"}, "notes_on_the_results": {"notes": ["Without the coupling, neither edge is a threefold level that lies clear of the other bands, so no split-off energy is given.", "The remaining notes are on the crystal's structure and ground state.", "An estimate puts this formula's other structure higher. It rests on a stored DFT result in the DFT code's r²SCAN+rVV10, shifted by a fit to the scale of the DFT code's r²SCAN. Only the shift depends on a structure that a learned potential relaxed."]}, "run_times": {"this_property": ["r²SCAN+SOC single point with band energies (9 atoms, 4×4×4 k-mesh, with a search for the band edges over many further k-points): 38 s on 16 vCPUs (AMD EPYC)."]}}